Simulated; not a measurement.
{"formula": "HfFeRuGa", "space_group": "I-4m2", "property": "electric field gradients and quadrupole couplings", "method": {"name": "r²SCAN", "program": "dft", "known_error": "In our tests on 74 crystals, none a known magnet or with a U, 83 quadrupole couplings lay typically 10% from the measured ones, but small ones can be far off, and in four salts with nearly degenerate d orbitals Fe's Mössbauer splittings were mostly 1.6 to 3 times too large."}, "notes": ["The gradients are for atoms at rest. Vzz is the tensor's principal value of largest size. A coupling is the size of eQVzz/h, for the isotope's tabulated quadrupole moment Q (Stone, IAEA, INDC(NDS)-0833, 2021).", "Spin–orbit coupling is left out, which can move the gradients at and beside Hf. In our tests it moved some heavy elements' by next to nothing, and Bi's in Bi₂Se₃ by over half.", "The gradients are those of the magnetic state, whose order, uneven filling of the orbitals or slight distortion can give a site a gradient or an asymmetry that the structure's symmetry forbids. Where it makes a site's atoms differ, the largest is given. An NQR line leaves out the hyperfine field of that order, which would split it.", "The remaining notes are on the crystal's structure and ground state.", "r²SCAN puts the magnetic metals Cr, Fe and Co too low in energy beside many of their compounds, so one that has been made can seem unstable, most of all where that element is among its competing phases.", "r²SCAN can give a metal moments that are too large, or that the real one lacks, and can choose the wrong order."], "caution": "Some of these results are doubtful; see the notes after them.", "structure": {"cell": {"a": 4.291, "c": 6.39}, "sites": [["Hf", "2a", 0, 0, 0], ["Fe", "2c", 0, 0.5, 0.25], ["Ru", "2d", 0, 0.5, 0.75], ["Ga", "2b", 0, 0, 0.5]], "relaxed_in": "r²SCAN", "starting_structure": "a calculated one from the Open Quantum Materials Database"}, "values": {"sites": {"Hf": {"Vzz_1e21_V_per_m2": -2.06, "asymmetry": 0.15, "isotope": "177Hf", "quadrupole_coupling_size_MHz": 168, "highest_NQR_line_MHz": 35.9}, "Fe": {"Vzz_1e21_V_per_m2": -6.11, "asymmetry": 0.0}, "Ru": {"Vzz_1e21_V_per_m2": 0.25, "asymmetry": 0.0, "isotope": "101Ru", "quadrupole_coupling_size_MHz": 2.81, "highest_NQR_line_MHz": 0.842}, "Ga": {"Vzz_1e21_V_per_m2": 0.24, "asymmetry": 0.47, "Vzz_axis": "along c", "isotope": "69Ga", "quadrupole_coupling_size_MHz": 0.996, "highest_NQR_line_MHz": 0.516}}}, "ground_state": {"method": "r²SCAN", "program": "dft", "energy_above_hull_meV_per_atom": 169, "magnetic_order": "antiferromagnetic"}, "notes_on_the_results": {"notes": ["By Löwdin's projections, Ga's p orbital along the axis of Vzz holds 0.87 electrons, and the two across it 0.86 each on average. These counts move charge from anions to cations, so they compare only between sites with like neighbours, and to about 0.03 electron. In our tests an imbalance of under 0.2 electron followed the gradient poorly.", "At Hf, Fe and Ru, a coarser mesh of k-points may change the gradient by up to a quarter, or by 0.04 × 10²¹ V/m² where it is small.", "The remaining notes are on the crystal's structure and ground state.", "The crystal's relaxation began in space group F-43m with 4 atoms in the primitive cell, and didn't keep that symmetry."]}, "run_times": {"this_property": ["r²SCAN single point with electric field gradients, 2 runs (16 atoms, spin-polarised): 2.3 min (864 k-points) and 2.9 min (392 k-points) on 16 vCPUs.", "r²SCAN single point (16 atoms, 1,024 k-points, spin-polarised): 2.9 min on 16 vCPUs (AMD EPYC).", "Together these used 2.2 vCPU-hours."]}}